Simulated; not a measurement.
{"film": "Mo2N", "face": "β-Mo₂N(001)", "precursor": "Mo(PF3)6", "co_reactants": ["NH3", "H2"], "about": "A calculated cycle of thermal atomic layer deposition (ALD), in growth on one face of the film itself, so it says nothing of nucleation on another material. Its values are calculated, and use a measurement only where they say so. The precursor and the process may never have been tried, and volatility wasn't calculated. * marks an adsorbed species, (g) a gas and (s) a solid. Formulas show which atoms are joined, and no multiple bonds.", "caveat": "In rev-vdW-DF2's tests of this slab with Cl, CO and an adatom, a finer k-mesh than the energies' moved an energy of adsorption by up to 0.03 eV (1.3%), a wider cell (where the site was the same) by 0.01 eV (0.4%), and more held layers by 0.01 eV (0.6%), where the percentages are of those energies' mean size. In rev-vdW-DF2 3.5% of the bulk crystal's phonon modes are imaginary, down to 125i cm⁻¹, so it may distort, though this slab didn't. By that functional's static energies this ending would take up more N wherever the film is stable, so a lone fragment here binds to a face that would probably be partly covered. Vibrations are taken on a rigid slab, so by the reduced mass the stretch of a bond to one of its N, other than H's, can be a quarter or more too low. The film is taken to be this form of the crystal, though it may grow in another, or be amorphous.", "series": ["Thermal ALD on β-Mo₂N(001) with NH3 and then H2, in which the metal's precursor changes", "Thermal ALD on β-Mo₂N(001) from Mo(PF3)6, in which the co-reactant changes", "Thermal ALD from Mo(PF3)6 and NH3 and then H2, in which the film or its face changes"], "conditions": "Mo(PF3)6 at 10 Pa for 2 s, then NH3 at 100 Pa for 10 s, then H2 at 100 Pa for 10 s, each followed by 5 s in vacuum.", "method": {"slab": "The slab was cut from the crystal at rev-vdW-DF2's lattice (a = 4.244, c = 7.987 Å), and is 10.3 Å thick, with its lowest 67% of atoms held and Mo and N outermost. In rev-vdW-DF2 it had the lowest surface energy of 12 endings with the film's own formula, of 8 low-index faces that aren't polar, each in its smallest cell.", "dft": "Plane-wave PAW DFT in our DFT code. Each adsorbed fragment and each step was calculated alone on a slab about 11 to 14 Å wide. Learned potentials proposed poses and paths, and rev-vdW-DF2 gave the structures and the adsorbates' harmonic vibrations. r²SCAN+rVV10, optB88-vdW and RPBE are single points on those. optB88-vdW is close kin to rev-vdW-DF2, so their agreement shows little. RPBE has no dispersion, and can leave a molecule unbound on those structures, which acts as a false barrier to its landing, so its kinetics means little for bulky precursors.", "network": "The steps were listed by rule: the loss of each ligand, the scissions of small fragments, chosen transfers of H and of ligands, and the ways to volatile products. A step outside that list may be faster. A metal complex or silane that any of our cycles doses is taken only in the pose in which it lands, even where a step makes it on the face. Some have a form that is lower by 0.2 to about 2 eV, so such a step can be far too slow. On a nitride the metal can also take one NH3, or a fragment of it, which may have fewer H as ligands leave. It keeps that while its other ligands leave in one assumed order. The metal and its N then join a nitride as at a kink, bare or with one adsorbed O, or in the further run with one halogen, and nitrides can grow in every run. No N bridges two adsorbed metal atoms, and the slab's own N can be bonded to, but leaves only by way of the solid. An amine or a hydrazine gives the metal N only by breaking on the face. For crowding, species with only N, H and the metal count as a co-reactant's, whichever reactant brought their N.", "rates": "Harmonic transition-state theory, on the adsorbates' own modes less a saddle's lowest, with those under 50 cm⁻¹ raised to that, and ideal gases with their full entropy. There's no tunnelling, and equivalent paths count once. Diffusion and a molecule's landing in its adsorbed state are assumed to have no barrier. An atom joins or leaves a solid, with no barrier, as a bare adatom. On a flat face a lone one usually lies well above the solid, so the last ligand may leave more easily at a real step or island. A metal atom can also do so with one of the face's O, as at a kink, and in a further run with one halogen. Either can give etching, which may or may not be real. Where DFT's layers of a compound film's own elements, or of Al or Zn, gather into islands, atoms also pass straight between those and the solids, which can speed etching as well as growth, though a step's values are a lone adatom's. Other atoms first have to leave theirs.", "simulation": "Our own mean-field rate equations, with 15 sites a nm² and nothing fitted to measurements, ran from the clean face for up to 100 cycles. Residues can go on building up for thousands, so even a growth that isn't marked as still changing may later fall, or stop. By-products never return, one with a metal, Si or B but no C or H leaves no faster than its vapour pressure in that functional allows (where it isn't also a reactant, and the calculated solids and 100 Pa of O2 can make it up; RPBE's is often many powers of ten above the others', and can give false etching), and the face keeps its structure. In a cycle, residues stay on top and block the face, and a solid that their chemical potentials favour is only noted. The precursor was also run by itself, on the steps that all its cycles on this face share, and once more with its metal's carbides, nitrides, oxides and phosphides free to grow and one atomic layer of the film within reach. Any carbon of its own can also become graphite, with no barrier, in a third such run, and in no other. In those three its own O, and its N except on a nitride, are crowded as its other fragments are. No other solid has a surface of its own, so the model can miss the growth of an oxide that ends a real window. The cycles ended sooner only where they repeated exactly, or were very slow to integrate. Any others are marked as still changing if their deposit varied by over 5% plus 0.005 atoms a nm² in the last 30, unless they swing. A swing's mean can depend on the time steps. The metal and each calculated compound of the film's two elements can grow, with no barrier to nucleation or to mixing, though a bare metal atom reaches a compound only through its pure solid, and one atomic layer of the earlier film can react in each cycle, or in the whole of a reactant's run by itself. Many windows rest on that depth. Bare foreign adatoms that are under 1e-20 a site name no solid, unless the face also holds islands of them, or bare carbon chains.", "crowding": "A fragment's binding weakens as in DFT's layers of it, or of one with the same two or more atoms other than H, and steeply beyond the densest, which a small cell can make too sharp for a large ligand. Any other, and NH3, is raised by the layer's spreading pressure times its van der Waals footprint, and if it's volatile by at most its binding. Any attraction in DFT's layers is left out, unless single atoms gather into islands. A gas with a calculated vapour pressure counts as volatile above 1e-4 Pa, a sharp switch that can itself start or stop the growth. Only this cycle's own layers lend their curves, so another cycle on this face may crowd the same fragment differently. A molecule that may lie on top of the layer takes almost no room, so one that evaporates slowly can pile up past a layer. A metal complex's saddle is raised as its reactants are, and any other by the mean of its two sides. There are no hydrogen bonds between unlike species, so NH3 and H2O are hindered too much. In 5678 of our rev-vdW-DF2 calculations of a fragment or a saddle in a layer of another, made after this rule was chosen, the mean rise was 0.52 eV, and 0.80 eV by this rule, whose mean error was 0.50 eV (77% of the rises' mean size). 40% of those layers were of O, CO, Cl or F, and 75% on pure metals. A full layer can jam, since a step's products need their whole size in it, which can give a false lack of growth. Growth can be very sensitive to those sizes: making one residue 7% smaller cut one cycle's a hundredfold, and giving fragments that differ only in H their own sizes, in place of one, moved some onsets by over 200 K, in several functionals alike. The model also assumes that H crowds only H, that bare metal atoms crowd only each other, that a co-reactant's own O, N, halogen, Si, B, Al or Zn species crowd only each other (but for O beside a halide or oxide precursor), and that all the rest crowd each other. In DFT's layers those groups do crowd each other. The assumption stands in for a real layer's defects and for reactions on top of it, so the groups' amounts can add up to more than a real face holds. One further run has a single group."}, "checks_against_measurements": ["This model missed our pass mark against published processes (70% of each outcome right, and temperatures within 50 K, better than guessing their median and 75% in order). So did an earlier version, whose cases guided its changes. It ran at its own doses, on flat faces, and is fitted to no case, but wasn't built blind to any. Growth counted, self-limited or not, at any temperature that the paper tried, unless one foreign solid stayed favoured. The figures are rev-vdW-DF2's. Its new cases are too few for a pass. Of 6 processes that grew the metal, it grew it in 3, but all of those are just old cases with one more dose. In 6 that grew an oxide or a nitride, it grew no metal, but nothing else either. For 7 precursors, its temperatures of decomposition were a mean 219 K from the published ones (42% of the absolute temperature; +162 K with its sign), or 120 K (23%; +40 K) if their carbon can become graphite, against 85 K for guessing their median. Many of the published ones are only upper bounds, and one is disputed. On the old cases, which are no test of the changes, it grew the metal in 19 of the 24 that did (RPBE in 4, and rev-vdW-DF2 in 2 if every adsorbate crowds every other), and wrongly in 3 of the 11 that didn't. It was off by 78 K (16%; +58 K) in 18 lowest reported temperatures of growth, against 47 K for guessing, and by 267 K (50%; +255 K) in 8 of decomposition, or 126 K (24%; +37 K) with graphite, against 86 K. Temperatures outside 50 to 650 °C count as those ends, and without graphite 9 of the 15 precursors didn't decompose below 650 °C. Most of the processes that grew the metal burn the ligands of Ru, Rh or Ir, and none confirms the model's growth from a chloride, or of a silicide or an aluminide.", "The model also missed our pass mark on published processes for Co, Cu, Ni, Pt, W and four nitrides, with no silicide or aluminide among them. They were listed beforehand, but the model was then changed after runs on closely related cycles, and a few weren't calculated. In rev-vdW-DF2 it grew the metal in 13 of 15 that did (7 if every adsorbate crowds every other, and 4 in RPBE), though two of those were only a Cu precursor's own decomposition. The count stayed at 13 until more of nitrogen's steps were added, which made it 14, but that came after these results had been seen, so the gain is no test. It grew the metal in just 2 of 12 more that had been set aside as poorer tests. It grew a conducting nitride in 2 of 10 that did, and only from 450 °C. Of 28 that gave an oxide, another nitride or nothing, it wrongly grew the conductor in 11 (4 with that crowding), and nothing in 14. With O₂ or O₃ as the only co-reactant, all 12 processes of Co, Cu, Ni and W really gave oxides, but it gave the metal in 7. It was off by a mean 122 K (23% of the absolute temperature; +89 K with its sign) in 11 lowest reported temperatures of growth, most of all on the nitrides, against 79 K for guessing their median. In 11 temperatures of decomposition, many only bounds and none on Cu or Ni, it was off by 264 K (51%; +264 K), or 135 K (26%; +84 K) with graphite, against 66 K. Those figures count as 650 °C the 2 that didn't grow below that, and the 7 that didn't decompose (1 with graphite).", "Against the tabulated enthalpies of 26 whole reactions of 12 precursors (halides, carbonyls and RuO₄), for each molecule of precursor, the mean absolute error was 1.57 eV (47% of the mean size) in rev-vdW-DF2, 1.59 (47%) in r²SCAN+rVV10, 1.94 (57%) in optB88-vdW and 1.76 (52%) in RPBE. Every one was too far uphill in every method, so the methods' spread doesn't show this error. VASP repeated three of them in all but RPBE, and was a further 0.05 to 0.36 eV uphill (2% to 13% of the error). In rev-vdW-DF2, 93 differences between them of over 0.3 eV (5.1 on average) were 15% off, and 95% had the right sign. So rev-vdW-DF2 missed our pass mark (0.5 eV and 15%). For 3 that burn two precursors' ligands, the mean absolute error was 5.53 eV (8.9% of the mean size) in rev-vdW-DF2, 4.46 (7.1%) in r²SCAN+rVV10, 5.67 (9.1%) in optB88-vdW and 4.88 (7.8%) in RPBE. So rev-vdW-DF2 missed our pass mark (the same).", "Against 15 barriers of small molecules on Ru, Rh, Ir and NiAl, derived from measurements (three are those of functionals that match molecular beams, one of them RPBE), the mean absolute error was 0.41 eV (46% of the mean size) in rev-vdW-DF2, 0.50 (55%) in r²SCAN+rVV10, 0.35 (39%) in optB88-vdW and 0.16 (18%) in RPBE. On average rev-vdW-DF2 put the 7 from the gas 0.56 eV (77%) too low, the 5 splittings on the surface 0.29 eV (31%) too low and the 3 recombinations 0.28 eV (22%) too high. In rev-vdW-DF2, 29 differences between them of over 0.2 eV (0.87 on average) were 58% off, and 86% had the right sign. So rev-vdW-DF2 missed our pass mark (0.2 eV and 25%, with differences under 50% off and 85% right in sign). RPBE met it. Trends between faces are barely tested. No measured case had a halogen, a precursor or a large ligand, or was on Mo or a silicide.", "Against 9 binding energies of H, O and small molecules on Ru, Rh and Ir, derived from measurements, the mean absolute error was 0.33 eV (29% of the mean size) in rev-vdW-DF2, 0.49 (43%) in r²SCAN+rVV10, 0.33 (29%) in optB88-vdW and 0.29 (25%) in RPBE. In rev-vdW-DF2, all of them were too strong. RPBE's error is mostly that of NH₃ and two alkanes, which it binds too weakly or not at all. In rev-vdW-DF2, 7 differences between them of over 0.2 eV (0.61 on average) were 25% off, and 100% had the right sign. So rev-vdW-DF2 missed our pass mark (0.2 eV and 25%, with differences under 50% off and 85% right in sign). Trends between faces are barely tested. No measured case had a halogen, a precursor or a large ligand, or was on Mo or a compound."], "this_network": {"fragments": 61, "steps": {"with a saddle": 80, "with no saddle on their lowest proposed path": 7, "with an estimated top": 22, "dropped, since a fragment of theirs falls apart by itself": 3}, "layers": 9}, "how_steps_are_given": "Each functional's list is the reaction energy and the barrier (electronic, in eV), and log10 of the rate constant per second at 200, 300 and 400 °C. All are for the bare face, and count from reactants that lie apart, so crowding changes them. A rate is the constant times each reactant's coverage, and a landing's is for one site at its dose's pressure. The bonds and the prefactor are rev-vdW-DF2's, and the prefactor goes with the electronic barrier at 300 °C. The lists of fastest steps rank only scissions, chosen transfers and desorption, and not additions or most other reverse steps, which may be faster.", "cycle": {"simulation": "rev-vdW-DF2's at 400 °C", "outcome": "no growth of Mo2N", "route": "A closed route for one unit of film, which doesn't run at any useful rate. It's pieced together from the commonest steps in any of that simulation's cycles, with a preference for taking up a co-reactant and for ordinary by-products. On balance this route takes up no H2.", "net": {"reaction": "2 Mo(PF3)6(g) + NH3(g) → Mo2N(s) + 23/2 PF3(g) + 1/2 PH3(g) + 3/2 HF(g)", "electronic energy, and free energy at 200, 300 and 400 °C with each gas at 1 bar, in eV": {"rev-vdW-DF2": [6.52, -2.88, -4.62, -6.33], "r²SCAN+rVV10": [9.32, -0.07, -1.82, -3.53], "optB88-vdW": [6.73, -2.67, -4.41, -6.12], "RPBE": [4.56, -4.83, -6.57, -8.28]}, "agreement": "The functionals agree on the sign at 300 °C, where they differ by up to 4.75 eV, or 109% of its mean size."}, "doses": [{"dose": "Mo(PF3)6", "sum": "2 Mo(PF3)6(g) + N* → Mo2N(s) + 23/2 PF3(g) + 3/2 F* + 1/2 P*", "steps": [{"step": "Mo(PF3)6(g) → Mo(PF3)6*", "times": "2", "rev-vdW-DF2": [0.0, 3.5, 3.5, 3.2], "r²SCAN+rVV10": [-0.91, 0.0, 3.5, 3.5, 3.4], "optB88-vdW": [-0.82, 0.0, 3.5, 3.5, 3.4], "RPBE": [0.47, 0.47, -6.6, -5.5, -4.7]}, {"step": "Mo(PF3)6* → Mo(PF3)5* + PF3*", "times": "2", "note": "Its top isn't a converged saddle, but is held where a learned potential's was. In DFT further bonds parted beyond its top.", "rev-vdW-DF2": [-2.42, 0.82, 3.6, 5.1, 6.1], "r²SCAN+rVV10": [-2.92, 0.64, 5.5, 6.6, 7.4], "optB88-vdW": [-2.41, 0.66, 5.3, 6.4, 7.2], "RPBE": [-0.69, 1.93, -8.2, -4.7, -2.3], "log10_prefactor": 12.3}, {"step": "Mo(PF3)5* → Mo(PF3)4* + PF3*", "times": "2", "note": "Its top isn't a converged saddle, but is held where a learned potential's was.", "rev-vdW-DF2": [-1.33, 6.1, 7.2, 8.0], "r²SCAN+rVV10": [-1.3, 0.52, 6.7, 7.7, 8.3], "optB88-vdW": [-1.18, 0.6, 5.9, 7.0, 7.8], "RPBE": [-1.31, 0.88, 2.9, 4.6, 5.7], "log10_prefactor": 12.3}, {"step": "Mo(PF3)4* → Mo(PF3)3* + PF3*", "times": "2", "rev-vdW-DF2": [-0.03, 0.08, 12.6, 12.7, 12.8], "r²SCAN+rVV10": [0.03, 0.11, 12.3, 12.4, 12.5], "optB88-vdW": [-0.02, 0.08, 12.5, 12.6, 12.7], "RPBE": [-0.22, 0.28, 10.5, 10.9, 11.3], "bonds_at_the_saddle": "Mo–P 2.81 Å", "log10_prefactor": 13.4}, {"step": "Mo(PF3)3* + N* → MoN(PF3)3*", "times": "2", "rev-vdW-DF2": [0.32, 0.48, 7.3, 8.2, 8.8], "r²SCAN+rVV10": [0.25, 0.4, 8.1, 8.9, 9.4], "optB88-vdW": [0.31, 0.46, 7.5, 8.3, 8.9], "RPBE": [0.57, 0.57, 6.1, 7.2, 8.1], "bonds_at_the_saddle": "Mo–N 2.78 Å", "log10_prefactor": 12.4}, {"step": "MoN(PF3)3* → MoN(PF3)2* + PF3*", "times": "2", "rev-vdW-DF2": [-0.08, 0.69, 6.6, 7.9, 8.8], "r²SCAN+rVV10": [-0.1, 0.86, 4.8, 6.4, 7.5], "optB88-vdW": [-0.09, 0.67, 6.8, 8.1, 8.9], "RPBE": [0.16, 0.57, 7.9, 9.0, 9.7], "bonds_at_the_saddle": "Mo–P 2.80 Å", "log10_prefactor": 13.9}, {"step": "MoN(PF3)2* → MoN(PF3)* + PF3*", "times": "2", "rev-vdW-DF2": [-0.07, 0.84, 3.7, 5.3, 6.4], "r²SCAN+rVV10": [0.04, 1.0, 2.0, 3.9, 5.2], "optB88-vdW": [0.0, 0.82, 3.9, 5.5, 6.6], "RPBE": [-0.04, 0.83, 3.8, 5.4, 6.5], "bonds_at_the_saddle": "Mo–F 2.69 Å", "log10_prefactor": 12.7}, {"step": "MoN(PF3)* → Mo(PF3)* + N*", "times": "2", "rev-vdW-DF2": [0.07, 0.85, 3.8, 5.3, 6.4], "r²SCAN+rVV10": [0.16, 0.89, 3.4, 5.0, 6.1], "optB88-vdW": [0.1, 0.86, 3.7, 5.3, 6.4], "RPBE": [0.11, 0.99, 2.3, 4.1, 5.4], "bonds_at_the_saddle": "Mo–N 2.69 Å", "log10_prefactor": 12.8}, {"step": "Mo(PF3)* → Mo* + PF3*", "times": "2", "note": "In DFT further bonds parted beyond its top.", "rev-vdW-DF2": [0.26, 0.26, 10.3, 10.6, 10.8], "r²SCAN+rVV10": [0.39, 0.39, 9.0, 9.8, 10.4], "optB88-vdW": [0.27, 0.27, 10.1, 10.4, 10.6], "RPBE": [0.28, 0.36, 8.3, 8.9, 9.4], "bonds_at_the_saddle": "Mo–P 3.66 Å", "log10_prefactor": 12.9}, {"step": "PF3* → PF2* + F*", "times": "1/2", "note": "Its lowest proposed path had no saddle. Any further barrier is the height of a pose on that path over the lowest one. In DFT further bonds parted beyond its top.", "rev-vdW-DF2": [-1.03, 0.0, 13.0, 13.1, 13.1], "r²SCAN+rVV10": [-1.08, 0.0, 13.0, 13.1, 13.1], "optB88-vdW": [-1.06, 0.0, 13.0, 13.1, 13.1], "RPBE": [-0.96, 0.0, 13.0, 13.1, 13.1], "log10_prefactor": 13.1}, {"step": "PF3* → PF3(g)", "times": "23/2", "rev-vdW-DF2": [1.49, 1.49, 1.4, 4.0, 5.8], "r²SCAN+rVV10": [1.83, 1.83, -2.2, 1.0, 3.2], "optB88-vdW": [1.49, 1.49, 1.4, 4.0, 5.8], "RPBE": [0.78, 0.78, 9.0, 10.3, 11.1], "log10_prefactor": 17.1}, {"step": "PF2* → PF* + F*", "times": "1/2", "note": "Its lowest proposed path had no saddle. Any further barrier is the height of a pose on that path over the lowest one.", "rev-vdW-DF2": [-1.73, 0.0, 13.0, 13.1, 13.1], "r²SCAN+rVV10": [-1.79, 0.0, 13.0, 13.1, 13.1], "optB88-vdW": [-1.71, 0.0, 13.0, 13.1, 13.1], "RPBE": [-1.77, 0.0, 13.0, 13.1, 13.1], "log10_prefactor": 13.1}, {"step": "PF* → F* + P*", "times": "1/2", "rev-vdW-DF2": [-1.17, 0.41, 8.1, 8.9, 9.4], "r²SCAN+rVV10": [-1.37, 0.4, 8.3, 9.0, 9.5], "optB88-vdW": [-1.24, 0.4, 8.3, 9.0, 9.5], "RPBE": [-1.14, 0.45, 7.8, 8.6, 9.2], "bonds_at_the_saddle": "F–P 1.75 Å", "log10_prefactor": 12.5}, {"step": "Mo* → Mo(s)", "times": "2", "reaction_energy_eV": {"rev-vdW-DF2": -2.04, "r²SCAN+rVV10": -2.27, "optB88-vdW": -1.96, "RPBE": -2.14}}, {"step": "2 Mo(s) + N* → Mo2N(s)", "reaction_energy_eV": {"rev-vdW-DF2": 0.17, "r²SCAN+rVV10": 0.2, "optB88-vdW": 0.15, "RPBE": 0.36}}]}, {"dose": "NH3", "sum": "NH3(g) → 3/2 H2(g) + N*", "steps": [{"step": "NH3(g) → NH3*", "rev-vdW-DF2": [-1.28, 0.0, 5.3, 5.2, 5.2], "r²SCAN+rVV10": [-1.35, 0.0, 5.3, 5.2, 5.2], "optB88-vdW": [-1.3, 0.0, 5.3, 5.2, 5.2], "RPBE": [-0.73, 0.0, 5.3, 5.2, 5.2]}, {"step": "NH3* → NH2* + H*", "rev-vdW-DF2": [-0.25, 1.12, 2.8, 4.5, 5.7], "r²SCAN+rVV10": [-0.26, 1.17, 2.3, 4.1, 5.3], "optB88-vdW": [-0.2, 1.15, 2.4, 4.2, 5.4], "RPBE": [-0.05, 1.24, 1.5, 3.4, 4.8], "bonds_at_the_saddle": "N–H 1.48 Å", "log10_prefactor": 14.3}, {"step": "NH2* → NH* + H*", "rev-vdW-DF2": [-0.28, 1.1, 2.9, 4.7, 6.0], "r²SCAN+rVV10": [-0.14, 1.23, 1.5, 3.5, 5.0], "optB88-vdW": [-0.21, 1.15, 2.4, 4.3, 5.6], "RPBE": [-0.09, 1.25, 1.4, 3.4, 4.9], "bonds_at_the_saddle": "N–H 1.34 Å", "log10_prefactor": 14.4}, {"step": "NH* → H* + N*", "rev-vdW-DF2": [-0.07, 1.09, 2.9, 4.7, 6.0], "r²SCAN+rVV10": [-0.04, 1.09, 2.9, 4.7, 5.9], "optB88-vdW": [-0.01, 1.12, 2.5, 4.4, 5.7], "RPBE": [0.01, 1.11, 2.6, 4.5, 5.8], "bonds_at_the_saddle": "N–H 1.45 Å", "log10_prefactor": 14.3}, {"step": "2 H* → H2*", "times": "3/2", "rev-vdW-DF2": [0.37, 0.56, 6.6, 7.8, 8.6], "r²SCAN+rVV10": [0.29, 0.45, 7.8, 8.8, 9.4], "optB88-vdW": [0.26, 0.44, 7.8, 8.8, 9.4], "RPBE": [0.26, 0.42, 8.0, 8.9, 9.6], "bonds_at_the_saddle": "H–H 1.35 Å", "log10_prefactor": 12.7}, {"step": "H2* → H2(g)", "times": "3/2", "rev-vdW-DF2": [9.6, 10.5, 11.2], "r²SCAN+rVV10": [0.69, 0.69, 8.4, 9.5, 10.3], "optB88-vdW": [0.55, 0.55, 9.9, 10.7, 11.3], "RPBE": [0.33, 0.33, 12.3, 12.7, 13.0], "log10_prefactor": 15.6}]}, {"dose": "H2", "sum": "3/2 H2(g) + 3/2 F* + 1/2 P* → 1/2 PH3(g) + 3/2 HF(g)", "steps": [{"step": "H2(g) → H2*", "times": "3/2", "rev-vdW-DF2": [0.0, 5.8, 5.7, 5.7], "r²SCAN+rVV10": [-0.69, 0.0, 5.8, 5.7, 5.7], "optB88-vdW": [-0.55, 0.0, 5.8, 5.7, 5.7], "RPBE": [-0.33, 0.0, 5.8, 5.7, 5.7]}, {"step": "H2* → 2 H*", "times": "3/2", "rev-vdW-DF2": [-0.37, 0.18, 12.2, 12.4, 12.6], "r²SCAN+rVV10": [-0.29, 0.15, 12.5, 12.7, 12.8], "optB88-vdW": [-0.26, 0.19, 12.2, 12.4, 12.6], "RPBE": [-0.26, 0.17, 12.4, 12.6, 12.7], "bonds_at_the_saddle": "H–H 1.35 Å", "log10_prefactor": 14.0}, {"step": "F* + H* → HF*", "times": "3/2", "rev-vdW-DF2": [1.42, 1.48, -2.5, 0.4, 2.3], "r²SCAN+rVV10": [1.52, 1.58, -3.5, -0.4, 1.6], "optB88-vdW": [1.44, 1.52, -2.7, 0.2, 2.1], "RPBE": [1.35, 1.49, -2.3, 0.4, 2.3], "bonds_at_the_saddle": "F–H 1.16 Å", "log10_prefactor": 13.5}, {"step": "HF* → HF(g)", "times": "3/2", "rev-vdW-DF2": [0.49, 0.49, 9.5, 10.4, 11.0], "r²SCAN+rVV10": [0.6, 0.6, 8.4, 9.5, 10.2], "optB88-vdW": [0.5, 0.5, 9.5, 10.4, 10.9], "RPBE": [0.15, 0.15, 13.0, 13.1, 13.1], "log10_prefactor": 14.7}, {"step": "H* + P* → PH*", "times": "1/2", "rev-vdW-DF2": [0.55, 0.85, 3.5, 5.2, 6.4], "r²SCAN+rVV10": [0.56, 0.84, 3.6, 5.3, 6.4], "optB88-vdW": [0.49, 0.8, 4.1, 5.7, 6.8], "RPBE": [0.46, 0.77, 4.4, 5.9, 7.0], "bonds_at_the_saddle": "P–H 1.47 Å", "log10_prefactor": 12.7}, {"step": "PH* + H* → PH2*", "times": "1/2", "rev-vdW-DF2": [1.21, 1.24, -1.0, 1.4, 3.1], "r²SCAN+rVV10": [1.17, 1.2, -0.6, 1.8, 3.4], "optB88-vdW": [1.06, 1.12, 0.2, 2.4, 4.0], "RPBE": [1.0, 1.1, 0.5, 2.6, 4.2], "bonds_at_the_saddle": "P–H 1.45 Å", "log10_prefactor": 12.3}, {"step": "PH2* + H* → PH3*", "times": "1/2", "rev-vdW-DF2": [0.91, 1.02, 0.9, 2.9, 4.4], "r²SCAN+rVV10": [0.98, 1.08, 0.3, 2.5, 4.0], "optB88-vdW": [0.83, 0.95, 1.6, 3.6, 4.9], "RPBE": [0.74, 0.91, 2.0, 3.9, 5.2], "bonds_at_the_saddle": "P–H 1.45 Å", "log10_prefactor": 11.9}, {"step": "PH3* → PH3(g)", "times": "1/2", "rev-vdW-DF2": [1.27, 1.27, 2.7, 4.8, 6.3], "r²SCAN+rVV10": [1.37, 1.37, 1.6, 3.9, 5.6], "optB88-vdW": [1.26, 1.26, 2.8, 4.9, 6.4], "RPBE": [0.69, 0.69, 8.8, 9.9, 10.6], "log10_prefactor": 16.0}]}]}, "competing_reactions": {"fastest_steps_of_each_reactant_and_ligand": {"Mo(PF3)6*": [{"step": "Mo(PF3)6* → Mo(PF3)6(g)", "rev-vdW-DF2": [12.0, 12.8, 13.1], "r²SCAN+rVV10": [0.91, 0.91, 8.5, 10.0, 11.0], "optB88-vdW": [0.82, 0.82, 9.4, 10.7, 11.6], "RPBE": [-0.47, 0.0, 13.0, 13.1, 13.1], "log10_prefactor": 17.9}, {"step": "Mo(PF3)6* → Mo(PF3)5* + PF3*", "values": "as above"}], "NH3*": [{"step": "NH3* + NH* → 2 NH2*", "rev-vdW-DF2": [0.03, 0.74, 5.2, 6.3, 7.1], "r²SCAN+rVV10": [-0.11, 0.61, 6.5, 7.4, 8.0], "optB88-vdW": [0.01, 0.73, 5.3, 6.4, 7.2], "RPBE": [0.04, 0.69, 5.6, 6.7, 7.4], "bonds_at_the_saddle": "N–H 1.39 Å, N–H 1.22 Å", "log10_prefactor": 12.8}, {"step": "NH3* + N* → NH2* + NH*", "rev-vdW-DF2": [-0.19, 0.85, 4.3, 5.6, 6.5], "r²SCAN+rVV10": [-0.21, 0.8, 4.8, 6.0, 6.9], "optB88-vdW": [-0.2, 0.87, 4.0, 5.3, 6.3], "RPBE": [-0.06, 0.88, 3.9, 5.3, 6.2], "bonds_at_the_saddle": "N–H 1.20 Å, N–H 1.45 Å", "log10_prefactor": 13.0}, {"step": "NH3* → NH3(g)", "rev-vdW-DF2": [1.28, 1.28, 2.6, 4.8, 6.3], "r²SCAN+rVV10": [1.35, 1.35, 1.9, 4.2, 5.7], "optB88-vdW": [1.3, 1.3, 2.5, 4.7, 6.2], "RPBE": [0.73, 0.73, 8.5, 9.7, 10.4], "log10_prefactor": 16.1}, {"step": "NH3* → NH2* + H*", "values": "as above"}], "H2*": [{"step": "H2* → 2 H*", "values": "as above"}, {"step": "H2* → H2(g)", "values": "as above"}], "PF3*": [{"step": "PF3* → PF2* + F*", "values": "as above"}, {"step": "PF3* → PF3(g)", "values": "as above"}]}, "the_precursor_alone": {"about": "One dose and purge of the precursor on the clean face at 400 °C, in rev-vdW-DF2's simulation.", "gases_given_off_less_taken_up_per_nm2": {}, "left_on_each_nm2": {"N*": 5.0, "F*": 0.065}}, "by_thermodynamics": {"about": "Each reactant's most favourable overall reaction by itself or with the film, whatever its rate, among the calculated solids and this network's gases, by rev-vdW-DF2's free energy at 300 °C.", "Mo(PF3)6": {"reaction": "Mo(PF3)6(g) → 5/18 Mo3P(s) + 1/6 MoF5(s) + 103/18 PF3(g)", "electronic energy, and free energy at 200, 300 and 400 °C with each gas at 1 bar, in eV": {"rev-vdW-DF2": [2.72, -1.5, -2.29, -3.07], "r²SCAN+rVV10": [3.95, -0.27, -1.06, -1.84], "optB88-vdW": [2.8, -1.42, -2.21, -2.99], "RPBE": [1.64, -2.57, -3.37, -4.15]}, "agreement": "The functionals agree on the sign at 300 °C, where they differ by up to 2.31 eV, or 103% of its mean size."}, "NH3": {"reaction": "Mo2N(s) + NH3(g) → 2 MoN(s) + 3/2 H2(g)", "electronic energy, and free energy at 200, 300 and 400 °C with each gas at 1 bar, in eV": {"rev-vdW-DF2": [-0.3, -0.66, -0.67, -0.69], "r²SCAN+rVV10": [-0.24, -0.6, -0.61, -0.63], "optB88-vdW": [-0.39, -0.75, -0.76, -0.78], "RPBE": [0.36, 0.0, -0.01, -0.03]}, "agreement": "The functionals agree on the sign at 300 °C, where they differ by up to 0.75 eV, or 146% of its mean size."}, "H2": "none"}, "decomposition_in_the_gas": {"method": "Single points in Gaussian bases in our DFT code, on PBE0-D3(BJ) structures, for the single steps that a search with the learned potential OrbMol-v2 found likeliest. Saddles have transition-state theory's rates, and bonds that break without one a ceiling, from rejoining at every collision. The rates are for 10 Pa of the vapour in 100 Pa of N2, and are forward ones alone, so less is lost where the products rejoin. Surfaces, chains and routes of several steps aren't counted, and can be far faster. Against 5 measured rates of silanes' and aluminium alkyls' eliminations at high pressure, the rates were off by a mean factor of 18.1 in ωB97M-V, 19.8 in PBE0-D3(BJ) and 86.0 in r²SCAN-D4. As free-energy barriers, in ωB97M-V, 8 differences between them of over 0.2 eV (0.68 on average) were 29% off, and 100% had the right sign. So ωB97M-V missed our pass mark (tenfold, with differences under 50% off and 85% right in sign). No transition metal's rate was checked, nor the slowing at low pressure. These rates aren't in the simulation.", "Mo(PF3)6": {"fastest_at_400_°C": "Mo(PF3)6 → Mo(PF3)5 + PF3", "log10 of a ceiling on the calculated channels' forward rate per second at 200, 300 and 400 °C": {"ωB97M-V": [0.9, 4.5, 6.5], "PBE0-D3(BJ)": [0.1, 3.7, 6.2], "r²SCAN-D4": [0.7, 4.3, 6.5], "ωB97M(2)": [-0.1, 3.6, 6.1]}}, "NH3": {"fastest_at_400_°C": "NH3 → NH2 + H", "log10 of a ceiling on the calculated channels' forward rate per second at 200, 300 and 400 °C": {"ωB97M-V": [-38.2, -29.6, -23.6], "PBE0-D3(BJ)": [-36.8, -28.6, -22.7], "r²SCAN-D4": [-36.3, -28.1, -22.3], "ωB97M(2)": [-38.4, -29.8, -23.8], "CCSD(T)": [-37.9, -29.4, -23.5]}}, "H2": {"fastest_at_400_°C": "H2 → 2 H", "log10 of a ceiling on the calculated channels' forward rate per second at 200, 300 and 400 °C": {"ωB97M-V": [-39.8, -31.6, -25.8], "PBE0-D3(BJ)": [-38.0, -30.1, -24.5], "r²SCAN-D4": [-39.4, -31.3, -25.6], "ωB97M(2)": [-39.8, -31.6, -25.8], "CCSD(T)": [-40.2, -31.9, -26.1]}}}}, "simulated_growth": {"about": "Simulated every 25 °C. Growth is the metal's atoms a nm² in the last cycle, and counts from 0.15. It's unlimited, as in chemical vapour deposition, if it's over 30 or if a dose of the precursor by itself still deposits over a quarter as much after 200 to 1,900 s of it, on the shared steps, which lack any traps or routes that this cycle's add. That deposit may then still be changing, by tenfold or more. What one reactant deposits otherwise is named at about that share, and etching is a net loss of the metal. Such rates assume an endless supply of gas. Self-limited growth needn't be saturated, since the cycle may clear the residues that stop a reactant by itself. A window is where growth is self-limited, the metal's share of the deposit is within 9 at.% of the film's, the precursor doesn't go on depositing with its residues, and no foreign solid is named. One is named only if it's favoured at the end of every dose (in unlimited growth, of the precursor's), among the elements and the incomplete set of compounds, nearly all binary, that were calculated. The face also has to hold over one atom a nm² of each of its foreign elements, even if only in whole ligands, so a solid may be favoured within a window too. Of several, the one that gains most for each of its atoms is named, though another may be more stable. All four functionals put every checked deposition from a halide, a carbonyl or RuO4 too far uphill, by about half of its enthalpy's mean size, so a lack of growth, or etching, may be false even where they agree.", "doubt": "On a nitride the model has only some of the states through which a real cycle may run, and the metal has to lose its halogens and organic ligands before it joins the film. That can decide the outcome, so a lack of growth may be false. Near or below the simulated amounts of N*, DFT's layers rebuild the face or react, so their saturation is unsure, and a real face may go on reacting.", "rev-vdW-DF2": {"outcomes": {"50 to 625 °C": "no growth of Mo2N", "650 °C": "no growth of Mo2N; a dose converts or removes nearly all of the main solid within reach, so the amounts may depend on that assumed depth"}, "°C": [100, 150, 200, 250, 300, 350, 400], "Mo in a cycle": [0, 0, 0, 0, 0, 0, 0], "N in a cycle": [0, 0, 0, 0, 0, 0, 0], "Mo from the precursor alone": [0, 0, 0, 0, 0, 0, 0], "still_changing_in_the_last_cycle": "50 °C", "at_400_°C_where_the_cycles_give_no_growth": {"left_on_each_nm2": {"N*": 11, "P*": 1.0}, "most_limiting_step": "The face is still slowly filling with P, of which the doses remove less than they bring."}}, "r²SCAN+rVV10": {"outcomes": {"50 to 650 °C": "no growth of Mo2N"}, "°C": [100, 150, 200, 250, 300, 350, 400], "Mo in a cycle": [0, 0, 0, 0, 0, 0, 0], "N in a cycle": [0, 0, 0, 0, 0, 0, 0], "Mo from the precursor alone": [0, 0, 0, 0, 0, 0, 0], "still_changing_in_the_last_cycle": "75 °C", "at_400_°C_where_the_cycles_give_no_growth": {"left_on_each_nm2": {"N*": 11, "P*": 2.7}, "most_limiting_step": "The face is still slowly filling with P, of which the doses remove less than they bring."}}, "optB88-vdW": {"outcomes": {"50 to 625 °C": "no growth of Mo2N", "650 °C": "no growth of Mo2N; a dose converts or removes nearly all of the main solid within reach, so the amounts may depend on that assumed depth"}, "°C": [100, 150, 200, 250, 300, 350, 400], "Mo in a cycle": [0, 0, 0, 0, 0, 0, 0], "N in a cycle": [0, 0, 0, 0, 0, 0, 0], "Mo from the precursor alone": [0, 0, 0, 0, 0, 0, 0], "at_400_°C_where_the_cycles_give_no_growth": {"left_on_each_nm2": {"N*": 11, "P*": 2.3}, "most_limiting_step": "The face is still slowly filling with P, of which the doses remove less than they bring."}}, "RPBE": {"outcomes": {"50 to 650 °C": "no growth of Mo2N"}, "°C": [100, 150, 200, 250, 300, 350, 400], "Mo in a cycle": [0, 0, 0, 0, 0, 0, 0], "N in a cycle": [0, 0, 0, 0, 0.017, 0.0083, 0], "Mo from the precursor alone": [0, 0, 0, 0, 0, 0, 0], "still_changing_in_the_last_cycle": "350 °C", "at_400_°C_where_the_cycles_give_no_growth": {"left_on_each_nm2": {"N*": 5.8}}}, "rev-vdW-DF2, if every adsorbate crowds every other": {"50 to 75 °C": "no growth of Mo2N", "100 °C": "no growth of Mo2N; a dose converts or removes nearly all of the main solid within reach, so the amounts may depend on that assumed depth", "125 to 625 °C": "no growth of Mo2N", "650 °C": "no growth of Mo2N; a dose converts or removes nearly all of the main solid within reach, so the amounts may depend on that assumed depth"}}, "one_simulated_cycle": {"about": "Cycle 100 of rev-vdW-DF2's simulation at 400 °C, on each nm². Only the largest amounts are given.", "doses": [{"dose": "Mo(PF3)6", "gases_given_off_less_taken_up": {"N2(g)": 0.014}, "left_after_its_purge": {"N*": 11, "P*": 1.0}, "change_in_solids": {}}, {"dose": "NH3", "gases_given_off_less_taken_up": {"H2(g)": 0.5, "NH3(g)": -0.33, "N2(g)": 0.09}, "left_after_its_purge": {"N*": 11, "P*": 1.0}, "change_in_solids": {}}, {"dose": "H2", "gases_given_off_less_taken_up": {"H2(g)": -0.092, "NH3(g)": 0.06, "N2(g)": 0.031}, "left_after_its_purge": {"N*": 11, "P*": 1.0}, "change_in_solids": {}}]}, "simulated_window_up_to_400_°C": {"rev-vdW-DF2": "none", "r²SCAN+rVV10": "none", "optB88-vdW": "none", "RPBE": "none", "agreement": "No functional has one.", "rev-vdW-DF2, if every adsorbate crowds every other": "none"}}